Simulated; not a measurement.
{"formula": "KAg3ZrS4", "space_group": "P-43m", "property": "band gap", "method": {"name": "HSE06, without phonons or spin–orbit coupling, but for the values that name the coupling", "program": "dft", "known_error": "In our tests on nine compounds of Cu with an early transition metal, HSE06 was usually too wide, by 0.3 eV on average, and in two such oxides of Ag it was within 0.25."}, "structure": {"cell": {"a": 6.224}, "sites": [["K", "1a", 0, 0, 0], ["Ag", "3c", 0, 0.5, 0.5], ["Zr", "1b", 0.5, 0.5, 0.5], ["S", "4e", 0.2764, 0.2764, 0.2764]], "relaxed_in": "r²SCAN+rVV10", "starting_structure": "a calculated one from the Open Quantum Materials Database"}, "values": {"band_gap_eV": 2.43, "gap_type": "indirect", "valence_top_at": "R", "conduction_bottom_at": "Γ", "least_direct_gap_eV": 3.1, "least_direct_gap_at": "Γ", "band_gap_with_spin_orbit_eV": 2.38}, "ground_state": {"method": "r²SCAN+rVV10", "program": "dft", "energy_above_hull_meV_per_atom": 75, "band_gap_eV": 1.65, "magnetic_order": "none"}, "notes_on_the_results": {"notes": ["The gap with spin–orbit coupling is HSE06's, less the 0.05 eV that the coupling takes from the gap in r²SCAN on this structure."]}, "run_times": {"this_property": ["HSE06 single point with band energies (9 atoms, 54 k-points, bands at 1 k-point): 25 s on 16 vCPUs (Intel Xeon).", "r²SCAN single point, 2 runs (9 atoms): 10 s (54 k-points) and 12 s (256 k-points) on 4 vCPUs (Intel Xeon).", "r²SCAN single point with band energies, 2 runs (9 atoms, 54 k-points): 6 s (bands at 19 k-points) and 13 s (bands at 4 k-points) on 4 vCPUs.", "r²SCAN+SOC single point with band energies (9 atoms, 54 k-points, with a search for the band edges over many further k-points): 30 s on 16 vCPUs (Intel Xeon).", "Together these used 17 vCPU-minutes.", "Of these, the runs added for a study of the band edges with spin–orbit coupling (methods run: r²SCAN, r²SCAN+SOC) used 11 vCPU-minutes.", "A calculation may also rest on runs that weren't added for it."]}}